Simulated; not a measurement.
{"formula": "La3NiC4", "space_group": "C2/m", "property": "relaxed structure and formation energy", "method": {"name": "r²SCAN", "program": "dft", "known_error": "On alloys and other crystals with few anions or none in our tests, it missed measured formation enthalpies by 0.05 eV per atom and volumes by 1.5% on average. Its competing phases and elements may have used any of our builds. Put on one zero, their energies agreed within 0.13 meV per atom in nine of ten, but about one magnetic run in fifty ended in another state."}, "notes": ["A learned potential took the relaxation's first steps, and DFT finished it. No distortion of lower symmetry was looked for, except any that an order of spins or orbitals brings, so the crystal may be unstable against one.", "The hull is built from a list of measured and predicted phases of these elements, in the same method. Most of those were relaxed by a learned potential and then loosely by DFT, which in a few left the potential's cell as it was.", "In our tests the cohesive energies of 22 transition metals missed by 0.4 eV per atom on average, and a compound carries its elements' errors in proportion.", "The states at the Fermi level are averaged over about 0.1 eV.", "A label such as La1 counts that element's sites, in the structure's order.", "Our list of phases has no other structure of this formula, so none was compared."], "structure": {"cell": {"a": 16.391, "b": 3.868, "c": 4.425, "beta": 99.68}, "sites": [["La", "2a", 0, 0, 0], ["La", "4i", 0.1758, 0, 0.7106], ["Ni", "2d", 0, 0.5, 0.5], ["C", "4i", 0.3373, 0, 0.7794], ["C", "4i", 0.4061, 0, 0.6574]], "relaxed_in": "r²SCAN", "before_relaxation": {"source": "a calculated one from the Alexandria database", "space_group": "C2/m", "cell": {"a": 16.448, "b": 3.851, "c": 4.441, "beta": 100.1}, "sites": [["La", "2a", 0, 0, 0], ["La", "4i", 0.1761, 0, 0.7094], ["Ni", "2d", 0, 0.5, 0.5], ["C", "4i", 0.337, 0, 0.7819], ["C", "4i", 0.4057, 0, 0.6591]]}}, "values": {"formation_energy_eV_per_atom": -0.309, "energy_above_hull_meV_per_atom": 6, "cohesive_energy_eV_per_atom": 6.17, "band_gap_eV": 0.0, "states_at_fermi_level_per_eV_per_atom": 0.54, "unenhanced_sommerfeld_coefficient_mJ_per_K2_per_mol_of_atoms": 1.28, "density_g_per_cm3": 6.29, "volume_Å3_per_atom": 17.28, "magnetic_order": "none", "dimensions_of_bonding": 3, "is_polar": false, "nearest_neighbours_Å": {"C–C": 1.33, "Ni–C": 1.79, "La–C": 2.61}, "neighbours": {"La1": "4 C at 2.76 Å, 4 Ni at 2.94 Å and 6 La (2 at 3.34, 2 at 3.87 and 2 at 3.89 Å) [4 more C at 3.31 Å]", "La2": "7 C at 2.61 to 3.01 Å, 8 La (1 at 3.34 and 7 at 3.76 to 3.89 Å) and 2 Ni at 3.47 Å", "Ni": "2 C at 1.79 Å (180° apart) and 4 La at 2.94 Å", "C1": "1 C at 1.33 Å and 5 La (1 at 2.61, 2 at 2.89 and 2 at 3.01 Å)", "C2": "1 C at 1.33 Å, 1 Ni at 1.79 Å (C–C–Ni 179°) and 4 La (2 at 2.73 and 2 at 2.76 Å)"}, "shortest_distances_of_other_pairs_Å": {"Ni–Ni": 3.87}, "lowest_mixture_of_other_formulas": [{"formula": "La4Ni3C5", "space_group": "C2/m", "share_of_atoms": 0.5, "formation_energy_eV_per_atom": -0.321, "structure_is_from": "Alexandria"}, {"formula": "La4C7", "space_group": "P2_1/c", "share_of_atoms": 0.306, "formation_energy_eV_per_atom": -0.325, "structure_is_by_analogy": true}, {"formula": "LaC", "space_group": "P-1", "share_of_atoms": 0.194, "formation_energy_eV_per_atom": -0.287, "structure_is_from": "Alexandria"}], "energy_above_that_mixture_meV_per_atom": 6}, "notes_on_the_results": {"notes": ["Through its 4 C, La1 shares edges with 4 La, and corners with 4 La (La–C–La 175°). Through its 7 C, La2 shares faces with 2 La, edges with 7 La, and corners with 6 La. That count leaves out Ni.", "The formation energy is relative to double hcp La, ferromagnetic fcc Ni and graphite.", "The relaxed crystal is itself among the listed phases, one from Alexandria.", "No lower state came from starting with parallel or opposed spins."]}, "run_times": {"relaxation_and_ground_state": ["The learned potential PET-OMat, first guess at the structure, which DFT may not use (8 atoms): 7 s on 4 vCPUs (Intel Xeon).", "r²SCAN single point, 10 runs (8 atoms): from 11 s (243 k-points, light settings) to 35 s (243 k-points, spin-polarised, light settings) on 4 vCPUs (AMD EPYC), summing to 2.8 min.", "r²SCAN single point, 4 runs: from 11 s (8 atoms, 675 k-points) to 22 s (16 atoms, 144 k-points, spin-polarised, light settings) on 16 vCPUs (AMD EPYC), summing to 58 s.", "r²SCAN relaxation (8 atoms, 280 k-points, 6 steps): 14 s on 16 vCPUs (AMD EPYC).", "r²SCAN single point with band energies (8 atoms, 320 k-points, bands at 432 k-points): 13 s on 16 vCPUs (AMD EPYC).", "Together these used 34 vCPU-minutes."]}}